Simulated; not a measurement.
{"formula": "BaAgScSe3", "space_group": "P2_1/m", "property": "point defect", "of": {"defect": "Sr on Ag's site"}, "method": {"name": "HSE06 supercell at one k-point, with the atoms held where r²SCAN+rVV10 left them after a search in PBEsol, and corrected for its size", "program": "VASP 6.6.1, with our DFT code for the band gap and the permittivities, and pydefect 0.10.1 for the correction"}, "notes": ["Charges from +1 to −1 were calculated, in a supercell of 48 atoms whose images lie 10.5 Å apart. There, at one mean-value k-point, away from Γ, VASP relaxed eleven defect structures with PBEsol, and then, with r²SCAN+rVV10, the best at each charge that the defect held. A relaxation stops, often at its first step in the second functional, once it is predicted to gain under 4 meV more in the first or 8 meV in the second, and that gain is counted. One that runs out of steps may have up to 50 meV left. The size correction (after Kumagai and Oba) uses a static permittivity of 13.0 to 18.9 by axis.", "Only the nearest neighbours are listed, so longer bonds may be left out.", "A shallow level's depth isn't the hybrid's own, since the model takes its mass and permittivity from the study in r²SCAN.", "The remaining notes are on the crystal's structure and ground state.", "r²SCAN+rVV10 puts Cu's and Ag's filled d levels too high, so such a compound's gap is typically 0.6 to 1.1 eV too narrow, and can close."], "caution": "Some of these results are doubtful; see the notes after them.", "values": {"host_band_gap_eV": 1.41, "stable_charges": [1, 0], "transition_levels": [{"charges": "+1/0", "above_valence_band_eV": 1.39, "below_conduction_band_eV": 0.03, "kind": "shallow donor"}]}, "structure": {"cell": {"a": 8.223, "b": 4.133, "c": 9.457, "beta": 107.6}, "sites": [["Ag", "2e", 0.0871, 0.25, 0.0933], ["Ba", "2e", 0.2249, 0.25, 0.7607], ["Sc", "2e", 0.6813, 0.25, 0.6533], ["Se", "2e", 0.1038, 0.25, 0.3732], ["Se", "2e", 0.544, 0.25, 0.3568], ["Se", "2e", 0.7278, 0.25, 0.9533]], "relaxed_in": "r²SCAN+rVV10", "starting_structure": "a calculated one from the Alexandria database"}, "ground_state": {"method": "r²SCAN+rVV10", "program": "our DFT code", "energy_above_hull_meV_per_atom": 0, "magnetic_order": "none"}, "notes_on_the_results": {"notes": ["VASP then ran HSE06 on two of the defect's structures and on the perfect cell, with the atoms held. Those are the states that were stable in r²SCAN or might become so, and the hybrid hasn't tested any other charge. The valence-band top is the perfect cell's highest level, moved by r²SCAN's step from its k-point to the true top, and the gap of 1.4 eV is HSE06's by our DFT code.", "As the Fermi level rises through the gap, the defect's charge goes from +1 to 0. (+1/0) is shallow: no deeper state of its electron was found, and a hydrogen-like model with a calculated band mass of 0.52 free-electron masses binds it by roughly 0.026 eV. No negative state was found to be stable in the gap.", "Counting from the valence-band top, the study from r²SCAN+rVV10's energies, in the same gap, has (+1/0) shallow, about 0.026 eV from the conduction-band bottom by a hydrogen-like model.", "At a charge of +1, it has 5 Se at 2.87 to 3.44 Å and 3 Ag at 3.06 to 3.48 Å, where Ag had 4 Se at 2.61 to 2.85 Å and 2 Ag at 2.81 Å, and lies 0.8 Å off the site, and one Ag atom has moved 1.6 Å off its site.", "In HSE06 some of the charge is in a band at a charge of 0, so that state is left out.", "At a charge of −1 the extra electrons spread widely from each of the search's usual starting structures that settled in PBEsol, whose conduction band lies too low. So four distorted starting structures were relaxed again at a k-point where that band lies 0.34 eV higher. None gave a settled structure with those electrons localised in the gap. A DX centre isn't ruled out.", "These further numbers aren't settled. A state at a charge of 0 isn't counted, since some of the charge is in a band. If it is counted, then by HSE06's own states, at +1 and 0, (+1/0) lies 0.22 eV inside the conduction band. The energy of so spread an electron depends on the cell. At its one k-point, the perfect crystal's lowest empty level lies 0.45 eV above the conduction-band bottom, and the electron gains up to 0.11 eV by exchange with itself.", "Another form of this crystal is 4 meV per atom lower, so this one may be unstable to a distortion that this supercell can't hold."], "on_the_method": {"known_error": "Twenty donors' levels were 0.13 eV from measured ones on average, but the eight deeper than 0.1 eV were 0.3 off and the worst 1.2."}}, "run_times": {"this_property": ["Our DFT code, r²SCAN single point, 2 runs (12 atoms): 12 s (36 k-points) and 22 s (120 k-points) on 4 vCPUs (AMD EPYC).", "Our DFT code, r²SCAN single point with band energies (12 atoms, 80 k-points, bands at 141 k-points): 20 s on 16 vCPUs (AMD EPYC).", "Our DFT code, r²SCAN single point with band energies (12 atoms, 80 k-points, bands at 21 k-points): 25 s on 4 vCPUs (AMD EPYC).", "Our DFT code, HSE06 single point with band energies (12 atoms, 48 k-points, bands at 1 k-point): 3.1 min on 16 vCPUs (AMD EPYC).", "Our DFT code, r²SCAN single point with band energies (12 atoms, 70 k-points, bands at 4 k-points): 17 s on 4 vCPUs (AMD EPYC).", "Our DFT code, r²SCAN DFPT Γ-point phonons, permittivity and Born charges with their ground state (12 atoms, 80 k-points, further k-points of its own for the field's response): 2.4 min on 16 vCPUs (AMD EPYC).", "pydefect, finite-size charge corrections, 10 runs: 2 s each on 4 vCPUs (AMD EPYC), summing to 20 s.", "Its runs, timed or not, include those on the perfect crystal, and the semilocal search for the defect's structures."]}}